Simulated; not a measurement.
{"formula": "K2MoO2S2", "space_group": "C2/c", "property": "Seebeck coefficient against doping and temperature", "of": {"carriers": "holes"}, "method": {"name": "Boltzmann equation at a constant relaxation time, on r²SCAN's bands with spin–orbit coupling and without rVV10", "program": "The DFT code and BoltzTraP2 26.3.1", "known_error": "In our only tests with gaps over 1 eV in r²SCAN, on three oxides and TiCoSb, whose gaps reach 2.2 eV, it fell short of all 14 measured coefficients, typically by a third. Our checks add no k-points between the lines that a note describes, so a value can occasionally be off by several times what they show, above all where many bands cross near an edge, as in a supercell."}, "notes": ["Each mass is that of one parabolic band with as many holes and the same conductivity or Seebeck coefficient.", "While one sign of carrier conducts, the coefficient depends on how the relaxation time changes with energy, and not on its length. The second set of values has scattering in proportion to the density of states, which in doped crystals missed measurements by more, nearly always falling short, and sometimes had the wrong sign.", "The highest power factor is sought among the dopings of 10¹⁷ to 10²¹ per cm³ that give the coefficient the carriers' own sign, and leave the Fermi level within 0.5 eV of the gap.", "Doping only moves the Fermi level in the static crystal's bands, which is crude at 10²¹ per cm³. Phonon drag and polarons are left out, and whether the crystal can be so doped or so heated isn't calculated.", "The remaining notes are on the crystal's structure and ground state.", "The gap in r²SCAN+rVV10 is typically 20 to 30% too narrow, by our tests."], "caution": "Some of these results are doubtful; see the notes after them.", "structure": {"cell": {"a": 10.937, "b": 7.058, "c": 9.467, "beta": 120.68}, "sites": [["K", "8f", 0.2066, 0.0541, 0.3345], ["Mo", "4e", 0, 0.5731, 0.25], ["O", "8f", 0.1537, 0.4344, 0.3295], ["S", "8f", 0.0168, 0.24, 0.9475]], "relaxed_in": "r²SCAN+rVV10", "starting_structure": "a calculated one from the Materials Project"}, "values": {"net_doping_per_cm3": [1e+18, 1e+19, 1e+20, 1e+21], "seebeck_coefficient_microvolt_per_K": {"300 K": [655, 457, 259, 73], "600 K": [712, 514, 315, 118], "900 K": [740, 542, 343, 142]}, "seebeck_coefficient_with_scattering_by_density_of_states_microvolt_per_K": {"300 K": [650, 452, 254, 66], "600 K": [702, 504, 305, 105], "900 K": [727, 528, 330, 127]}, "seebeck_coefficient_by_axis_microvolt_per_K": {"best conducting": {"300 K": [656, 457, 259, 74], "600 K": [715, 516, 318, 123], "900 K": [746, 548, 349, 151]}, "second": {"300 K": [655, 456, 258, 72], "600 K": [709, 510, 312, 112], "900 K": [732, 534, 335, 131]}, "third": {"300 K": [620, 422, 227, 58], "600 K": [695, 496, 298, 118], "900 K": [770, 571, 375, 209]}}, "conductivity_over_relaxation_time_1e18_per_ohm_m_s": {"300 K": [0.015, 0.15, 1.5, 14], "600 K": [0.014, 0.14, 1.4, 13], "900 K": [0.013, 0.13, 1.3, 12]}, "conductivity_over_relaxation_time_by_axis_1e18_per_ohm_m_s": {"best conducting": {"300 K": [0.025, 0.25, 2.5, 24], "600 K": [0.024, 0.24, 2.3, 22], "900 K": [0.022, 0.22, 2.2, 20]}, "second": {"300 K": [0.021, 0.21, 2.0, 19], "600 K": [0.019, 0.19, 1.9, 17], "900 K": [0.017, 0.17, 1.7, 15]}, "third": {"300 K": [3.4e-05, 0.00034, 0.0032, 0.022], "600 K": [2.5e-05, 0.00025, 0.0025, 0.02], "900 K": [2.3e-05, 0.00023, 0.0023, 0.021]}}, "fermi_level_below_the_valence_band_top_eV": {"300 K": [-0.14, -0.08, -0.02, 0.09], "600 K": [-0.33, -0.21, -0.08, 0.08], "900 K": [-0.52, -0.35, -0.16, 0.05]}, "conductivity_mass_in_electron_masses": {"300 K": [1.9, 1.9, 1.9, 2.0], "600 K": [2.0, 2.0, 2.0, 2.1], "900 K": [2.2, 2.2, 2.2, 2.4]}, "seebeck_mass_in_electron_masses": {"300 K": [3.5, 3.5, 3.4, 2.5], "600 K": [2.7, 2.7, 2.7, 2.2], "900 K": [2.3, 2.2, 2.2, 1.9]}, "highest_power_factor_over_relaxation_time_1e10_W_per_m_K2_s": {"300 K": 12, "600 K": 21, "900 K": 26}, "doping_at_that_power_factor_per_cm3": {"300 K": 3e+20, "600 K": 5e+20, "900 K": 6e+20}, "seebeck_coefficient_at_that_power_factor_microvolt_per_K": {"300 K": 170, "600 K": 176, "900 K": 186}, "gap_of_these_bands_eV": 2.2}, "ground_state": {"method": "r²SCAN+rVV10", "program": "dft", "energy_above_hull_meV_per_atom": 0, "magnetic_order": "none"}, "notes_on_the_results": {"notes": ["The bands have a gap of 2.20 eV, against a gap of 2.20 eV without spin–orbit coupling.", "Within 0.3 eV of their top, the valence bands have maxima at the zone-boundary point k = (1, 0, 0) (one valley). Here k is in the reciprocal axes of the conventional cell. Valleys with a barrier of under 15 meV between them count as one. Where two bands cross, the interpolation can make the crossing look like a valley.", "The sums count the calculated bands' states within 1.2 eV of the band edges, with BoltzTraP2's limit on the Fermi function's argument (fd._FD_XMAX) set to 60. For the second set, our script finds the mean squared velocity at each energy in bins of 0.005 meV, on up to eight randomly shifted k-meshes.", "BoltzTraP2 interpolated the bands from 2,504 k-points that symmetry leaves distinct, and misses further points near the edges by about 1 meV. The crystal's lattice planes lie up to 8.1 Å apart, so each k-point near a band edge was put on a line of 16 across the zone, at right angles to those planes. As a check, the sums were repeated with lines of half as many, and with a Fourier series that is smoother from one line to the next, each time with other random shifts. That changes the given tables of Seebeck coefficients and conductivities by 3% or less, with a coefficient's size taken as at least 86 μV/K and at most 500.", "The values without an axis are for grains of all orientations side by side. In so low a symmetry the axes are the conductivity's principal ones, which are found anew at each doping and temperature. It can conduct under 5% as well along the third as it does at best, so the coefficient there is of little use."]}, "run_times": {"this_property": ["r²SCAN single point (14 atoms, 45 k-points): 10 s on 4 vCPUs (AMD EPYC).", "r²SCAN single point (14 atoms, 144 k-points): 8 s on 16 vCPUs (AMD EPYC).", "r²SCAN single point with band energies, 2 runs (14 atoms, 45 k-points): 8 s (bands at 97 k-points) and 10 s (bands at 85 k-points) on 16 vCPUs (AMD EPYC).", "r²SCAN single point with band energies (14 atoms, 45 k-points, bands at 19 k-points): 15 s on 4 vCPUs (AMD EPYC).", "r²SCAN+SOC single point with band energies, 2 runs (14 atoms, 45 k-points): 17 s (bands at 44 k-points) and 75 s (bands at 269 k-points) on 16 vCPUs.", "r²SCAN+SOC single point with band energies, 9 runs (14 atoms, 45 k-points): from 56 s to 2.2 min (both of those: bands at 248 k-points) on 16 vCPUs (Intel Xeon), summing to 12 min.", "BoltzTraP2, band interpolation and Boltzmann transport, 3 runs (14 atoms, 10 bands): from 19 s (1,256 irreducible k-points) to 44 s (2,504 irreducible k-points) on 4 vCPUs (Intel Xeon), summing to 92 s.", "BoltzTraP2, band interpolation and search for valleys (14 atoms, 10 bands, 273 irreducible k-points): 3 s on 4 vCPUs (AMD EPYC).", "Together these used 3.9 vCPU-hours."]}}